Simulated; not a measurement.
{"material": "Im-3m Fe(110) on I4/mmm Mn₂Au(110)", "family": "joints between two conductors", "design": {"substrate": "Mn2Au", "film": "Fe", "fit": 1}, "method": "One abrupt interface between two stoichiometric slabs in vacuum, at 0 K, with the film strained to the substrate. Indices are on the axes of each space group's standard setting. Each crystal was relaxed beforehand in r²SCAN+rVV10 in VASP. The learned potential PET-MAD ranked its faces and endings, and with D3 chose the arrangement, and but for magnetic metals and some other magnets set the film's thinning and inner displacements and each slab's far face, which DFT holds as they are. r²SCAN+rVV10 in our DFT code (PAW, 480 eV, dipole correction) relaxed up to 6 Å on each side of the interface, and the same atoms of each slab alone, for up to three pairs of endings. The values are those of the pair with the highest work of separation less the cost of its two cuts, which is the potential's less what the bare slabs gain in DFT.", "check_against_measurements": {"summary": "The works were compared with published values for 30 pairs. The 6 pairs of solid elements, whose values rest on estimated surface energies, were 0.27 J/m² off (root mean square), but the 24 of a metal on a carbide, nitride or boride, mostly measured as liquid drops and then raised by 28% (the median by which the solid metals' calculated surface energies exceed their liquids' measured surface tensions), were 1.3 J/m² too high on average, and their differences hardly beat predicting none (1.15 against 1.26 J/m²). The work functions of 41 faces, nearly all of elements, were 0.31 eV off, and 0.11 eV too low on average. Works between other compounds, and the distance, are unchecked. About a fifth of the library was added after this comparison: most of its magnets, ordered alloys and semimetals, every crystal of over 24 atoms, and those with Pr, Nd or a noble gas.", "properties": {"work of separation": {"bar": "missed, with an error in a change of 1.18 J/m², against a bar of 0.45 and 1.44 for predicting no change", "least_change_taken_as_resolved": "1.45 J/m²"}, "contact potential": {"bar": "missed, with an error in a change of 0.41 eV, against a bar of 0.30 and 0.82 for predicting no change", "least_change_taken_as_resolved": "0.45 eV"}}}, "warnings": ["r²SCAN often makes a magnetic metal's moments too large, as it may Mn₂Au's.", "Only one relative direction of the two magnets' spins was tried.", "Nothing tests how far the two crystals would react in time, or whether this interface could be grown. Other faces, endings or oxygen contents can give very different values."], "substrate": {"formula": "Mn2Au", "space_group": "I4/mmm", "lattice_lengths_A": [3.306, 3.306, 8.453], "face": "(110)", "cells_in_the_ending": 1, "outer_planes_before_relaxing": "Mn₂Au, Mn₂Au at 2.3 Å", "on_the_relaxed_bare_face": "each element's outermost atom lies at a depth of 0.0 Å for Mn and 0.0 Å for Au", "space_group_note": "The group is that without the spins. The cell was relaxed in a magnetic order of lower symmetry.", "bare_work_function_eV": 4.7}, "film": {"formula": "Fe", "space_group": "Im-3m", "lattice_lengths_A": [2.855, 2.855, 2.855], "face": "(110)", "cells_in_the_ending": 1, "outer_planes_before_relaxing": "Fe, Fe at 2.0 Å", "note": "The lattice lengths are the unstrained crystal's, and the bare levels the strained film's.", "bare_work_function_eV": 4.89}, "fit": "10 cells of Fe(110) on 3 of Mn₂Au(110), with [1-1-3] along [1-1-1], in 59.3 Å² and 105 atoms; the film is strained by +2.6% and +0.3% in the plane and −1.6% along its normal", "values": {"work_of_separation_J_per_m2": 3.73, "shortest_distance_across_A": 2.57, "contact_potential_eV": 0.2}, "standard_errors": {}, "definitions": {"work_of_separation_J_per_m2": "The energy to part the interface into two relaxed slabs, with the film still strained.", "shortest_distance_across_A": "The shortest distance between an atom of the substrate and one of the film.", "contact_potential_eV": "The film's work function less the substrate's, on the bare faces that join."}, "search": ["the learned potential PET-MAD, with D3's dispersion, relaxed 32 placings, and has a work of separation of 6.05 J/m² for this one", "Mn₂Au ends, before relaxing and in one cell of its face, in Mn₂Au, Mn₂Au at 2.3 Å", "the potential has no spin, and was given V in place of Mn and Cr in place of Fe", "in the search, magnetic Mn₂Au kept its bulk's structure throughout", "in the search, ferromagnetic Fe kept its bulk's structure throughout"], "other_endings": [], "bonding": "shortest distance across 2.57 Å (Fe–Mn, the film's atom first); contacts within 1.17 times their covalent radii and 0.7 Å of both atoms' shortest: Fe–Mn 32.0 per nm² at 2.57–3.11 Å, Fe–Au 13.5 per nm² at 2.62–2.82 Å", "magnetism": ["bulk Mn₂Au is antiferromagnetic, with 4.0 µB on Mn, which came lowest from 8 collinear starts in VASP's r²SCAN before it was relaxed, by 216 meV for each magnetic atom; longer and non-collinear orders weren't tried, and the real crystal's may differ", "in our DFT code's spheres, which differ from VASP's, its magnetic atoms nearest the interface have 3.8 to 3.9 µB on Mn, against 4.1 µB on Mn at the bare face; inside the slab they have 4.0 µB on Mn", "Mn₂Au's cells are counted as magnetic ones, and its slab's moments needn't cancel", "with spins started as in the bulk, the joined cell has 162.7 µB, and its parts 163.9"], "moments_of_the_structures_atoms_bohr_magnetons": [4.13, -4.13, 0.0, 3.96, -3.96, 0.0, 3.97, -3.97, 0.0, 3.95, -3.95, -0.0, 3.88, -3.86, 0.05, 4.13, -4.13, -0.0, 3.96, -3.96, -0.0, 3.98, -3.97, -0.0, 3.95, -3.92, 0.0, 3.84, -3.9, 0.05, 4.13, -4.13, -0.0, 3.96, -3.96, -0.0, 3.96, -3.96, 0.0, 3.96, -3.93, 0.0, 3.82, -3.82, 0.05, 2.98, 2.8, 2.8, 2.8, 2.79, 2.86, 2.98, 2.8, 2.8, 2.78, 2.8, 2.83, 2.97, 2.8, 2.79, 2.8, 2.78, 2.84, 2.98, 2.8, 2.8, 2.8, 2.82, 2.89, 2.98, 2.8, 2.79, 2.8, 2.79, 2.92, 2.98, 2.8, 2.8, 2.8, 2.81, 2.84, 2.97, 2.8, 2.78, 2.8, 2.78, 2.85, 2.98, 2.8, 2.79, 2.79, 2.8, 2.87, 2.98, 2.8, 2.8, 2.8, 2.81, 2.88, 2.97, 2.8, 2.8, 2.81, 2.81, 2.84], "structure": {"cell_A": [[2.338, 4.227, 0.0], [-11.689, 4.227, 0.0], [0.0, 0.0, 34.56]], "symbols": "Mn Mn Au Mn Mn Au Mn Mn Au Mn Mn Au Mn Mn Au Mn Mn Au Mn Mn Au Mn Mn Au Mn Mn Au Mn Mn Au Mn Mn Au Mn Mn Au Mn Mn Au Mn Mn Au Mn Mn Au Fe Fe Fe Fe Fe Fe Fe Fe Fe Fe Fe Fe Fe Fe Fe Fe Fe Fe Fe Fe Fe Fe Fe Fe Fe Fe Fe Fe Fe Fe Fe Fe Fe Fe Fe Fe Fe Fe Fe Fe Fe Fe Fe Fe Fe Fe Fe Fe Fe Fe Fe Fe Fe Fe Fe Fe Fe Fe Fe Fe", "substrate_atoms": 45, "positions_from_the_learned_potential_A": [[-7.01, 7.03, 6.57], [-4.68, 5.65, 6.57], [-7.01, 4.23, 6.57], [-7.01, 2.8, 8.91], [-7.01, 5.65, 8.91], [-4.68, 4.23, 8.91], [-7.01, 7.03, 11.24], [-4.68, 5.65, 11.24], [-7.01, 4.23, 11.24], [-7.01, 2.8, 13.58], [-7.01, 5.65, 13.58], [-4.68, 4.23, 13.58], [-7.01, 7.03, 15.92], [-4.68, 5.65, 15.92], [-7.01, 4.23, 15.92], [-0.0, 2.8, 6.57], [-9.35, 5.65, 6.57], [0.0, 0.0, 6.57], [-9.35, 7.03, 8.91], [0.0, 1.43, 8.91], [-9.35, 4.23, 8.91], [-0.0, 2.8, 11.24], [-9.35, 5.65, 11.24], [0.0, 0.0, 11.24], [-9.35, 7.03, 13.58], [0.0, 1.43, 13.58], [-9.35, 4.23, 13.58], [-0.0, 2.8, 15.92], [-9.35, 5.65, 15.92], [0.0, 0.0, 15.92], [-4.68, 2.8, 6.57], [-2.34, 1.43, 6.57], [-2.34, 4.23, 6.57], [-2.34, 2.8, 8.91], [-2.34, 5.65, 8.91], [-0.0, 4.23, 8.91], [-4.68, 2.8, 11.24], [-2.34, 1.43, 11.24], [-2.34, 4.23, 11.24], [-2.34, 2.8, 13.58], [-2.34, 5.65, 13.58], [-0.0, 4.23, 13.58], [-4.68, 2.8, 15.92], [-2.34, 1.43, 15.92], [-2.34, 4.23, 15.92], [-9.35, 8.05, 27.99], [1.17, 2.98, 26.0], [-9.35, 8.05, 24.02], [1.17, 2.98, 22.03], [-9.35, 8.05, 20.04], [1.17, 2.98, 18.06], [-7.01, 7.2, 27.99], [-8.18, 6.36, 26.0], [-7.01, 7.2, 24.02], [-8.18, 6.36, 22.03], [-7.01, 7.2, 20.04], [-8.18, 6.36, 18.06], [-4.68, 6.36, 27.99], [-5.84, 5.51, 26.0], [-4.68, 6.36, 24.02], [-5.84, 5.51, 22.03], [-4.68, 6.36, 20.04], [-5.84, 5.51, 18.06], [-2.34, 5.51, 27.99], [-3.51, 4.67, 26.0], [-2.34, 5.51, 24.02], [-3.51, 4.67, 22.03], [-2.34, 5.51, 20.04], [-3.51, 4.67, 18.06], [0.0, 4.67, 27.99], [-1.17, 3.82, 26.0], [0.0, 4.67, 24.02], [-1.17, 3.82, 22.03], [0.0, 4.67, 20.04], [-1.17, 3.82, 18.06], [0.0, 2.13, 27.99], [-1.17, 1.28, 26.0], [0.0, 2.13, 24.02], [-1.17, 1.28, 22.03], [0.0, 2.13, 20.04], [-1.17, 1.28, 18.06], [-9.35, 5.51, 27.99], [-10.52, 4.67, 26.0], [-9.35, 5.51, 24.02], [-10.52, 4.67, 22.03], [-9.35, 5.51, 20.04], [-10.52, 4.67, 18.06], [-7.01, 4.67, 27.99], [-8.18, 3.82, 26.0], [-7.01, 4.67, 24.02], [-8.18, 3.82, 22.03], [-7.01, 4.67, 20.04], [-8.18, 3.82, 18.06], [-4.68, 3.82, 27.99], [-5.84, 2.98, 26.0], [-4.68, 3.82, 24.02], [-5.84, 2.98, 22.03], [-4.68, 3.82, 20.04], [-5.84, 2.98, 18.06], [-2.34, 2.98, 27.99], [-3.51, 2.13, 26.0], [-2.34, 2.98, 24.02], [-3.51, 2.13, 22.03], [-2.34, 2.98, 20.04], [-3.51, 2.13, 18.06]], "relaxed_positions_A": [[-7.01, 7.03, 6.57], [-4.68, 5.65, 6.57], [-7.01, 4.23, 6.57], [-7.01, 2.8, 8.91], [-7.01, 5.65, 8.91], [-4.68, 4.23, 8.91], [-7.01, 7.03, 11.24], [-4.68, 5.65, 11.24], [-7.01, 4.23, 11.24], [-7.01, 2.83, 13.59], [-7.01, 5.66, 13.59], [-4.67, 4.26, 13.59], [-7.0, 7.05, 15.9], [-4.62, 5.73, 15.92], [-6.95, 4.29, 15.97], [0.0, 2.8, 6.57], [-9.35, 5.65, 6.57], [0.0, 0.0, 6.57], [-9.35, 7.03, 8.91], [0.0, 1.43, 8.91], [-9.35, 4.23, 8.91], [0.0, 2.8, 11.24], [-9.35, 5.65, 11.24], [0.0, 0.0, 11.24], [-9.35, 7.01, 13.59], [-0.0, 1.39, 13.6], [-9.35, 4.23, 13.59], [-0.04, 2.7, 15.89], [-9.37, 5.61, 15.96], [-0.05, -0.07, 15.96], [-4.68, 2.8, 6.57], [-2.34, 1.43, 6.57], [-2.34, 4.23, 6.57], [-2.34, 2.8, 8.91], [-2.34, 5.65, 8.91], [0.0, 4.23, 8.91], [-4.68, 2.8, 11.24], [-2.34, 1.43, 11.24], [-2.34, 4.23, 11.24], [-2.34, 2.78, 13.57], [-2.34, 5.66, 13.57], [-0.0, 4.2, 13.59], [-4.65, 2.83, 15.87], [-2.37, 1.37, 15.91], [-2.33, 4.22, 15.88], [-9.35, 8.04, 28.14], [1.17, 2.97, 26.15], [-9.35, 8.04, 24.16], [1.17, 2.97, 22.18], [-9.35, 8.05, 20.18], [1.2, 3.0, 18.19], [-7.02, 7.19, 28.14], [-8.18, 6.35, 26.15], [-7.02, 7.19, 24.16], [-8.18, 6.35, 22.18], [-7.02, 7.19, 20.2], [-8.16, 6.36, 18.18], [-4.68, 6.35, 28.14], [-5.85, 5.5, 26.15], [-4.68, 6.35, 24.16], [-5.85, 5.5, 22.17], [-4.69, 6.33, 20.17], [-5.88, 5.48, 18.18], [-2.34, 5.5, 28.14], [-3.51, 4.66, 26.15], [-2.34, 5.5, 24.16], [-3.51, 4.65, 22.17], [-2.35, 5.49, 20.17], [-3.56, 4.61, 18.16], [-0.0, 4.66, 28.14], [-1.17, 3.81, 26.15], [-0.0, 4.66, 24.16], [-1.17, 3.82, 22.17], [0.01, 4.68, 20.17], [-1.11, 3.83, 18.18], [-0.0, 2.12, 28.14], [-1.17, 1.28, 26.15], [-0.0, 2.12, 24.16], [-1.17, 1.28, 22.17], [0.01, 2.14, 20.18], [-1.12, 1.33, 18.16], [-9.35, 5.5, 28.14], [-10.52, 4.66, 26.15], [-9.35, 5.5, 24.16], [-10.52, 4.66, 22.18], [-9.34, 5.51, 20.18], [-10.49, 4.68, 18.2], [-7.02, 4.66, 28.14], [-8.18, 3.81, 26.15], [-7.02, 4.66, 24.16], [-8.18, 3.81, 22.18], [-7.03, 4.64, 20.18], [-8.25, 3.77, 18.19], [-4.68, 3.81, 28.14], [-5.85, 2.97, 26.15], [-4.68, 3.81, 24.16], [-5.85, 2.96, 22.17], [-4.69, 3.8, 20.18], [-5.87, 2.9, 18.17], [-2.34, 2.97, 28.14], [-3.51, 2.12, 26.15], [-2.34, 2.97, 24.16], [-3.51, 2.12, 22.17], [-2.34, 2.97, 20.16], [-3.52, 2.12, 18.17]], "largest_force_eV_per_A": 0.039}, "run_times": ["structure search with the learned potential PET-MAD and D3 (105 atoms): 65 s on 16 vCPUs (AMD EPYC).", "r²SCAN+rVV10 relaxation of a slab in our DFT code, 3 runs (45 to 105 atoms): 67 to 3,653 s each on 16 vCPUs (AMD EPYC, Intel Xeon).", "r²SCAN+rVV10 single point of a slab in our DFT code (105 atoms): 1,345 s on 60 vCPUs (Intel Xeon).", "r²SCAN+rVV10 single point of a slab in our DFT code, 2 runs (45 to 60 atoms): 90 to 207 s each on 16 vCPUs (AMD EPYC)."]}